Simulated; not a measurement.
{"formula": "AgCuIn10S16", "space_group": "P-4m2", "property": "effective masses", "method": {"name": "r²SCAN without spin–orbit coupling or phonons, as the bare bands' conductivity masses, averaged over each edge's carriers at 300 K", "program": "The DFT code and BoltzTraP2 26.3.1"}, "notes": ["A carrier's mass is the harmonic mean over directions.", "The distance to the next band is the least at one k-point, among the states within 0.1 eV of the edge.", "The calculated cell is nearly 2 copies of a smaller one. That folds the bands, so the next band can be the same one, brought from another wavevector.", "The remaining notes are on the crystal's structure and ground state.", "r²SCAN puts Cu's and Ag's filled d levels too high, so such a compound's gap is typically 0.6 to 1.1 eV too narrow, and can close."], "caution": "Some of these results are doubtful; see the notes after them.", "values": {"electron_mass_mₑ": 0.14, "electron_density_of_states_mass_mₑ": 0.13, "effective_density_of_conduction_states_at_300_K_per_cm3": 1.1e+18, "distance_to_the_next_conduction_band_eV": 1.03, "hole_mass_mₑ": 1.9, "hole_masses_by_direction_mₑ": {"in the ab plane": 1.4, "along c": 12}, "hole_density_of_states_mass_mₑ": 4.6, "effective_density_of_valence_states_at_300_K_per_cm3": 2.5e+20, "distance_to_the_next_valence_band_eV": 0.01}, "structure": {"cell": {"a": 7.633, "c": 10.828}, "sites": [["Ag", "1a", 0, 0, 0], ["Cu", "1c", 0.5, 0.5, 0.5], ["In", "2g", 0, 0.5, 0.2504], ["In", "4j", 0.2663, 0, 0.3746], ["In", "4k", 0.2423, 0.5, 0.863], ["S", "4j", 0.2311, 0, 0.6173], ["S", "4j", 0.2658, 0, 0.1373], ["S", "4k", 0.2483, 0.5, 0.623], ["S", "4k", 0.2661, 0.5, 0.1144]], "relaxed_in": "r²SCAN", "starting_structure": "a calculated one from the Materials Project"}, "ground_state": {"method": "r²SCAN", "program": "dft", "energy_above_hull_meV_per_atom": 0, "magnetic_order": "none"}, "notes_on_the_results": {"notes": ["The gap of these bands, 0.22 eV, is well under HSE06's with spin–orbit coupling, 0.91, so a light band's mass is probably too light."], "on_the_method": {"known_error": "These bands' gap is far from HSE06's, which our tests don't cover, and a light band's mass can then be off by a factor of two or more."}}, "run_times": {"this_property": ["r²SCAN single point with band energies, 6 runs (28 atoms, 36 k-points): from 16 s (bands at 18 k-points) to 2.1 min (bands at 320 k-points) on 16 vCPUs (AMD EPYC), summing to 7.5 min.", "BoltzTraP2, band interpolation and Boltzmann transport (28 atoms, 5 bands, 387 irreducible k-points): 8 s on 4 vCPUs (AMD EPYC).", "Together these used 2.0 vCPU-hours."]}}